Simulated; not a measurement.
{"property": "XPS core-level shifts at a defect", "host": "β-Ga₂O₃", "formula": "Ga2O3", "space_group": "C2/m", "defect": "a vacancy of O next to a vacancy of O", "symbol": "v_O–v_O(0)", "charge": 0, "series": ["Core-level shifts of the host's atoms around native defects in β-Ga₂O₃"], "method": "Every value is calculated by DFT, and not measured, in the plane-wave PAW program VASP 6.6.1. The cell has 170 sites, on a lattice from r²SCAN in our DFT code, with one mean-value k-point, a cutoff of 410 eV, a finer grid for the density than usual and the PAW files Ga_d_GW and O. The start is the lowest state of this charge in an earlier search of many sites, shapes and spins, in r²SCAN and HSE06. Its relaxation is in the meta-GGA r²SCAN, as a closed shell. That state's bonds, charges and core levels are used to choose at most three atoms, within 5.5 Å of the defect. On that structure, r²SCAN, the screened hybrid HSE06 and the GGA PBEsol give each one's binding energy as the difference of two total energies (ΔSCF), without and with a whole core hole. Its electron leaves the cell, the valence electrons relax, and the atoms and the other core electrons are held. The hole has no spin, and there is no spin–orbit coupling. Such an energy holds a constant of the PAW file, so only its shift is given, from a reference in the same supercell. Our own code aligns each cell with the perfect one by its far atoms' core levels, and takes out the potential of a charged defect's images, as Kumagai and Oba's point charges (Phys. Rev. B 89, 195205) in the crystal's calculated static permittivity. Bader charges are from critic2, with the smooth valence density summed in the whole density's basins, so they can differ from all-electron ones. The warm-ups start from neutral atoms' density, which in a charged cell draws a harmless warning from VASP's mixer (BRMIX).", "definitions": "A positive shift is to a higher binding energy. It's that between two peaks of one sample, with one Fermi level, in the limit of few defects. A defect that moves the Fermi level also moves all the peaks together, which isn't counted. A charged defect's own potential is counted, with no screening by free carriers or by a nearby defect of the other sign. The initial-state part is from the Kohn–Sham core level in the ground state, and the screening part is the rest, which is negative where the electrons screen the hole better than at the reference. The final state is the one that an SCF with a closed shell reached, and there are no satellites, widths or intensities. Few atoms lie beside a dilute defect, so a shift doesn't show that its peak could be seen. A small v is a vacancy.", "lab_check": "This method missed its lab check, whose mark was a mean miss of 25%. On 36 shifts of a host's atom with one or two known bonds changed, r²SCAN's mean miss was 0.63 eV, or 56% of the measured shifts' mean size (59% in HSE06 and 52% in PBEsol). Of the 34 that were measured at 0.3 eV or more, it gave 33 the right sign and 1 almost no shift, but it gave the smaller shift of Si–H in silicon the wrong sign. All are lines of O, C, Si, Ge or As, so no metal's line was checked, and none was measured at a lone defect in a bulk crystal. They are of the same bond at a surface, at an interface or in a film, where its strain, screening and charge differ. Our shift was too large in 13 of the 14 where our defect was charged (mostly O–H), and too small in 15 of the 22 where it was neutral. On 6 shifts between two forms of a guest, mostly in heavily doped or implanted samples, r²SCAN's mean miss was 2.55 eV (89%), with every sign right. Most of that miss is from two shifts in SiO₂ between forms of opposite charge, which it made about 2.5 times too large.", "known_error": "In our tests in r²SCAN, a cell about twice as large moved 35 shifts at 16 charged defects by a mean 0.02 eV (1.5% of their mean size) and at most 0.08, and 12 shifts at 6 neutral ones by a mean 0.04 eV (6%) and at most 0.15, at a deep defect in silicon. A cutoff of 600 eV with harder PAW files for the light elements moved 20 shifts by a mean 0.01 eV (0.7%). Like atoms' core levels in the perfect cells differ by up to 0.04 eV, and mostly by under 0.01, so a shift of under 0.1 eV means little. Searching 61 defects again, with three times the random moves, found a lower state at 7 of their 183 stable charges (4%).", "notes": ["Any electrons in the empty site are counted in its neighbours' Bader charges, and can be shared out unevenly among like atoms, so only their sum is reliable."], "lines": [{"line": "Ga 2p", "atom": "Ga3", "which": "the Ga whose bonds the defect changes most, or one of several such, which is on or near a site of its own, 1.6 Å from the nearest part of the defect", "neighbours_in_r²SCAN": "3 O at 1.89 to 1.93 Å and 1 Ga at 2.49 Å", "Bader_charge_in_r²SCAN_e": 1.32, "against": "the line of Ga on the same kind of site in the perfect crystal", "shift_eV": {"r²SCAN": -0.33, "HSE06": -0.35, "PBEsol": -0.3}, "shift_from_the_mean_line_of_all_its_sites_eV": {"r²SCAN": -0.29, "HSE06": -0.31, "PBEsol": -0.24}, "agreement_between_methods": "The three methods agree on the sign. They span 0.05 eV, or 15% of their mean size.", "parts_in_r²SCAN_eV": {"initial_state": 0.14, "screening": -0.47}, "alignment_and_images_included_in_r²SCAN_eV": -0.07, "reference_sites_in_r²SCAN": [{"is_this_atom's": true, "share": 0.5, "neighbours": "4 O at 1.84 to 1.87 Å", "Bader_charge_e": 1.91, "shift_from_the_mean_eV": 0.04}, {"share": 0.5, "neighbours": "6 O at 1.94 to 2.08 Å", "Bader_charge_e": 2.0, "shift_from_the_mean_eV": -0.04}]}, {"line": "O 1s", "atom": "O18", "which": "of the O at and around the defect, the one with the largest initial-state shift, which is on or near a site of its own, 3.0 Å from the nearest part of the defect", "neighbours_in_r²SCAN": "4 Ga at 1.93 to 2.07 Å", "Bader_charge_in_r²SCAN_e": -1.31, "against": "the line of O on the same kind of site in the perfect crystal", "shift_eV": {"r²SCAN": -0.38, "HSE06": -0.39, "PBEsol": -0.35}, "shift_from_the_mean_line_of_all_its_sites_eV": {"r²SCAN": -0.28, "HSE06": -0.29, "PBEsol": -0.24}, "agreement_between_methods": "The three methods agree on the sign. They span 0.04 eV, or 11% of their mean size.", "parts_in_r²SCAN_eV": {"initial_state": -0.24, "screening": -0.14}, "alignment_and_images_included_in_r²SCAN_eV": -0.07, "reference_sites_in_r²SCAN": [{"is_this_atom's": true, "share": 0.33, "neighbours": "4 Ga at 1.87 to 2.08 Å", "Bader_charge_e": -1.31, "shift_from_the_mean_eV": 0.1}, {"share": 0.33, "neighbours": "3 Ga at 1.84 to 1.94 Å", "Bader_charge_e": -1.3, "shift_from_the_mean_eV": 0.12}, {"share": 0.33, "neighbours": "3 Ga at 1.84 to 1.94 Å", "Bader_charge_e": -1.3, "shift_from_the_mean_eV": -0.22}]}, {"line": "Ga 2p", "atom": "Ga5", "which": "of the Ga at and around the defect, the one with the largest initial-state shift, which is on or near a site of its own, 2.1 Å from the nearest part of the defect", "neighbours_in_r²SCAN": "5 O at 1.89 to 2.03 Å", "Bader_charge_in_r²SCAN_e": 1.88, "against": "the line of Ga on the same kind of site in the perfect crystal", "shift_eV": {"r²SCAN": 0.15, "HSE06": 0.17, "PBEsol": 0.15}, "shift_from_the_mean_line_of_all_its_sites_eV": {"r²SCAN": 0.11, "HSE06": 0.13, "PBEsol": 0.09}, "agreement_between_methods": "The three methods agree on the sign. They span 0.02 eV, or 13% of their mean size.", "parts_in_r²SCAN_eV": {"initial_state": 0.38, "screening": -0.23}, "alignment_and_images_included_in_r²SCAN_eV": -0.07, "reference_sites_in_r²SCAN": [{"share": 0.5, "neighbours": "4 O at 1.84 to 1.87 Å", "Bader_charge_e": 1.91, "shift_from_the_mean_eV": 0.04}, {"is_this_atom's": true, "share": 0.5, "neighbours": "6 O at 1.94 to 2.08 Å", "Bader_charge_e": 2.0, "shift_from_the_mean_eV": -0.04}]}], "structure_in_r²SCAN": {"shape": "A 3-fold site of O is empty. A 3-fold site of O is empty. The two empty sites are 3.00 Å apart. Of the host's other atoms, these have drawn together: Ga–Ga from 3.04 to 2.49 Å and Ga–Ga from 3.04 to 2.49 Å. The empty site of O is of kind 2 of 3, which has 3 Ga at 1.84 to 1.94 Å in the perfect crystal. The empty site of O is of kind 2 of 3, which has 3 Ga at 1.84 to 1.94 Å in the perfect crystal.", "largest_force_eV_per_Å": 0.03, "triplet_above_the_closed_shell_at_this_structure_and_k_point_eV": 3.18, "nearest_and_most_shifted_atoms": {"columns": "atom, x, y and z (Å from the defect's middle), Bader charge (e), and initial-state shift (eV; Ga 2p and O 1s) from its own site in the perfect crystal, or for one of the defect's own atoms from its reference", "rows": ["Ga1 -1.303 -1.239 1.198 +1.32 +0.14", "Ga2 1.304 1.239 -1.197 +1.32 +0.14", "Ga3 -1.307 1.247 1.199 +1.32 +0.14", "Ga4 1.309 -1.246 -1.198 +1.32 +0.14", "Ga5 1.679 -0.002 1.820 +1.88 +0.38", "Ga6 -1.681 0.000 -1.819 +1.88 +0.38", "O7 0.972 0.014 -4.104 -1.31 +0.12", "O8 -0.971 -0.016 4.105 -1.31 +0.12", "O9 -1.784 -1.461 -0.619 -1.29 +0.04", "O10 1.786 1.460 0.619 -1.29 +0.04", "O11 -1.788 1.463 -0.617 -1.29 +0.04", "O12 1.789 -1.463 0.618 -1.29 +0.04", "O13 -1.352 1.472 -3.178 -1.31 +0.16", "O14 1.352 -1.473 3.178 -1.31 +0.16", "O15 1.357 1.474 3.182 -1.31 +0.18", "O16 -1.357 -1.474 -3.182 -1.31 +0.18", "O17 -2.727 -1.512 2.464 -1.31 -0.24", "O18 2.728 1.513 -2.464 -1.31 -0.24", "O19 -2.735 1.510 2.464 -1.31 -0.24", "O20 2.735 -1.511 -2.465 -1.31 -0.24"]}, "primitive_cell_Å": ["0.0000 3.0398 0.0000", "-1.3888 0.0000 5.6410", "6.1283 -1.5199 0.0022"], "supercell_matrix": [[-2, -2, -1], [-4, 1, 0], [1, -1, -2]], "nearest_image_Å": 12.6}, "run_times": ["r²SCAN relaxation in VASP, with core levels and a triplet's single point (168 atoms): 1,522 s on 16 vCPUs (AMD EPYC).", "r²SCAN relaxation of the perfect cell in VASP, with core levels (170 atoms): 1,010 s on 16 vCPUs (AMD EPYC).", "r²SCAN single point in VASP, and its Bader charges in critic2, 2 runs (168 to 170 atoms): 555 to 614 s each on 16 vCPUs (AMD EPYC).", "r²SCAN single points without a core hole and with each, in VASP, from a semilocal warm-up, 3 runs (168 to 170 atoms): 1,488 to 2,180 s each on 16 vCPUs (AMD EPYC).", "HSE06 single point without a core hole, in VASP, from a semilocal warm-up, 2 runs (168 to 170 atoms): 2,408 to 2,698 s each on 16 vCPUs (AMD EPYC).", "HSE06 single point with a core hole, in VASP, from a semilocal warm-up, 8 runs (168 to 170 atoms): 2,048 to 4,006 s each on 16 vCPUs (AMD EPYC, Intel Xeon).", "PBEsol single points without a core hole and with each, in VASP, from a semilocal warm-up, 3 runs (168 to 170 atoms): 679 to 769 s each on 16 vCPUs (AMD EPYC).", "PBEsol single point without a core hole, in VASP, from a semilocal warm-up (170 atoms): 371 s on 16 vCPUs (AMD EPYC)."]}